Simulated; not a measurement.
{"formula": "MnS3O9", "space_group": "Cc", "property": "refractive index and optical absorption", "method": {"name": "r²SCAN+U by independent particles, moved to HSE06's gap, without excitons, local fields, phonons or spin–orbit coupling", "program": "dft", "known_error": "We have no test on magnets, and in our tests on 54 other crystals with direct gaps over 1.2 eV, it missed the refractive index measured below the gap by 3% on average."}, "notes": ["In a magnet one shift for all transitions is crude, and those within an ion's own shell, which colour many such crystals, are missing.", "The onsets share the error of HSE06's gap. In our tests on eight chalcogenides of divalent manganese, HSE06 missed the measured gap by 0.3 eV on average, and was about 1 eV too narrow in the one oxide.", "Coordinates of k are in the reciprocal axes of the conventional cell.", "The remaining notes are on the crystal's structure and ground state.", "In our tests on oxides of divalent Mn or Ni, the gap in r²SCAN with a U was mostly too narrow, by up to 1.8 eV.", "r²SCAN+U can choose the wrong magnetic order, or give one to a crystal that really has none."], "caution": "Some of these results are doubtful; see the notes after them.", "values": {"refractive_index_at_long_wavelengths": 1.63, "electronic_permittivity": 2.65, "refractive_index_at_589_nm": 1.65, "refractive_index_at_589_nm_by_polarisation": {"at 32° from c": 1.59, "along b": 1.64, "at 11° from a": 1.72}, "birefringence_at_long_wavelengths": 0.108, "birefringence_at_589_nm": 0.123, "abbe_number": 33, "onset_of_direct_absorption_at_1_per_μm_eV": 3.32, "onset_above_band_gap_eV": 0.07, "onset_of_direct_absorption_at_10_per_μm_eV": 4.3, "direct_absorption_at_589_nm_per_μm": 0, "efficiency_of_an_ideal_solar_cell_0.5_μm_thick_by_direct_absorption_percent": 0.9}, "structure": {"cell": {"a": 15.583, "b": 7.318, "c": 9.073, "beta": 132.54}, "sites": [["Mn", "4a", 0, 0.2572, 0], ["S", "4a", 0.145, 0.4371, 0.8723], ["S", "4a", 0.2619, -0.0082, 0.8761], ["S", "4a", 0.3827, 0.436, 0.6676], ["O", "4a", 0.0468, 0.4455, 0.2202], ["O", "4a", 0.1232, 0.3341, 0.9813], ["O", "4a", 0.1415, 0.0675, 0.244], ["O", "4a", 0.2423, 0.4129, 0.5359], ["O", "4a", 0.1918, 0.3337, 0.806], ["O", "4a", 0.319, 0.0377, 0.3026], ["O", "4a", 0.4339, 0.3117, 0.8287], ["O", "4a", 0.4083, 0.3704, 0.2207], ["O", "4a", 0.3917, 0.3868, 0.5226]], "relaxed_in": "r²SCAN+U (U = 1.7 eV on Mn)", "starting_structure": "a calculated one from the Alexandria database"}, "ground_state": {"method": "r²SCAN+U", "program": "dft", "energy_above_hull_meV_per_atom": 35, "magnetic_order": "antiferromagnetic"}, "notes_on_the_results": {"notes": ["Every transition is moved up by 1.21 eV, which makes the least direct gap 3.29 eV, as in HSE06. The band gap in HSE06 is 3.25 eV, and without phonons nothing is absorbed between the two.", "The transition across r²SCAN+U's least direct gap, at a point near k = (0.88, 0.23, −0.08), is forbidden or nearly so: its Kane energy 2|p|²/m is under 0.01 eV. No transition at that point up to 3.0 eV higher has a mean Kane energy of 1 eV.", "Some polarisation reaches 1 per μm at 3.30 eV, but from 3.54 to 4.07 eV none does, and only at 4.16 eV do they all. The first polarisation lies at 17° from a and the last at 21° from c, 85° apart. In between, the strongest absorption falls back to 0.00 per μm, at 3.68 eV.", "Up to 10 eV, the mean ε₂, smoothed, has peaks of 0.73 at 4.4 eV, 0.40 at 5.6 eV and 1.1 at 6.9 eV.", "A weaker band lies below the main absorption, and the onset at 1 per μm may be either's.", "The remaining notes are on the crystal's structure and ground state.", "The crystal's relaxation moved far from the starting structure.", "Started from a learned potential's guess instead, DFT relaxes the crystal into another form, with space group Cc and 14.01 Å³ per atom, which is 11 meV per atom lower, and which the energy above the hull doesn't count."]}, "run_times": {"this_property": ["HSE06 single point with band energies (26 atoms, 3×3×3 k-mesh, bands at 7 k-points, spin-polarised): 2.0 min on 16 vCPUs (AMD EPYC).", "r²SCAN+U single point with independent-particle optics, 2 runs (26 atoms, 100 k-points, spin-polarised): 1.9 min (1 k-point for the optics, 48 empty bands) and 40 min (91 empty bands) on 16 vCPUs (AMD EPYC).", "Together these used 12 vCPU-hours."]}}